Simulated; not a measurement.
{"conductor": "CoSi2 (fluorite)", "boundary": "Σ11 (113)[1-10] symmetric tilt boundary", "disorientation_deg": 50.5, "guest": "W in place of Si", "series": ["The resistance that guests add to the Σ11 (113)[1-10] symmetric tilt boundary of CoSi2 (fluorite)", "The resistance that W adds to conductors' grain boundaries"], "method": "Landauer transmission at zero bias between two semi-infinite perfect crystals, from plane-wave PAW DFT in our DFT code, in r²SCAN, PBEsol and LAK (the meta-GGA of Lebeda, Aschebrock and Kümmel), all on one structure. The junction's potential comes from a slab of 181 atoms, with about 15 Å or more of each crystal, k-points that span 38 Å or more, a Gaussian smearing of 0.1 eV and no search for lower electronic states. Each crystal's potential comes from a bulk run of its own. The plane waves fade out smoothly around 510 eV in r²SCAN, 390 eV in PBEsol and 570 eV in LAK. The conductance per area, G, is averaged over the electrons' energies at 300 K, with the atoms at rest, and is summed over 413 inequivalent k-points in r²SCAN, which the program refined. With G₁ and G₂ the perfect crystals' ballistic conductances, the specific resistance is 1/G − (1/G₁ + 1/G₂)/2, a formula that takes the arriving electrons' directions to be randomised. 1 fΩ m² is 10⁻¹⁵ Ω m². Those sizes and methods are of the cell with 2.13 guests per nm². The clean boundary has the same cutoffs, in its own repeat.", "structure_found_by": "The clean boundary is flat, ordered and at 0 K. 2,272 trials on interatomic potentials, ranked by the learned potential PET-MAD, proposed its forms, at the crystal's own composition. r²SCAN relaxed the best in a periodic bicrystal, whose boundaries are about 12 Å apart, and this is the lowest that ended soundly, or the simplest that ties with it. It was then set between two perfect crystals at r²SCAN's lattice, which were held at the offset of that bicrystal's grains, and r²SCAN relaxed the 18 Å between them again, in a slab with about 7 Å or more of each. At 1.07 guests per nm², a learned potential proposed the guest's sites, r²SCAN relaxed 10 of them, and the lowest sound one was taken. Each denser cell starts from that site in a smaller repeat, with no new search, so it needn't be the lowest form at its coverage, and whether it would form wasn't calculated. Every cell was relaxed as a bicrystal with guests at one of its two boundaries, whose grains could part and slide, and then between perfect crystals as the clean one was. The guests are an ordered array, and not a random one. The dilute guest had no moment over 0.1 μB, so no cell has spin.", "tests": "On 15 ordered grain boundaries in 11 conductors, 25 Å of each crystal in the slab changed the resistance by at most 0.5%. Relaxing a region about 10 Å thicker around each of those boundaries changed its resistance by at most 2%. As a second code, SIESTA with TBtrans repeated 200 of our smaller ordered boundaries in PBEsol, on the same structures and by the same formula. Of those, 95 had a guest, and 183 were drawn at random. It gave no result on 2 more. Our DFT code's whole resistance differed from SIESTA's by a median 1.3%, and by at most 20%. In seven null tests, in which the guest was the host's own atom in a shaken supercell, the resistance came within 1.5% of the clean boundary's, and our margin for a real change is twice that. Without the refined run, what the guests add in the main method moved by a median 0.2% of the clean boundary's resistance, and by at most 3%, in 51 cells of 19 cases. A null test at copper's coherent twin was then 3.6% off, so without that run the margin is 7% at a boundary that reflects under a tenth.", "lab_check": "We found no usable measurement of what a known amount of an impurity adds to a boundary's resistance. On elemental metals' clean boundaries this method missed its lab check, as in earlier studies, since real polycrystals resisted up to several times as much.", "the_dilute_site": {"about": "In r²SCAN, PBEsol and RPBE, on r²SCAN's structures, scaled to each method's lattice, at a fixed length and at 0 K. A negative energy favours the boundary over the guest's lowest such site in the bulk. In 20 tests, twice the area moved such an energy by about 0.04 eV on average (3 to 6% of the mean size), and by 0.2 eV at most. The lab check above isn't of these energies.", "sort": "in place of Si", "distance_from_the_boundary's_plane_A": 2.21, "segregation_energy_eV": {"r²SCAN": -0.26, "PBEsol": -0.24, "RPBE": -0.22}}, "by_coverage": [{"guests_per_nm2": 1.07, "guests'_spacing_along_their_rows_and_between_those_A": [8.4, 11.1], "doubts": ["Some of these results are doubtful; see the notes after them."], "results": {"r²SCAN": {"specific_resistance_fOhm_m2": 2.72, "conductance_per_fOhm_m2": 0.2519, "perfect_crystal's_ballistic_conductance_per_fOhm_m2": 0.802, "percent_of_channels_reflected": 68.6, "program's_estimate_of_the_k_sum's_error_in_the_conductance_percent": 0.7}, "PBEsol": {"specific_resistance_fOhm_m2": 2.58, "conductance_per_fOhm_m2": 0.2625, "perfect_crystal's_ballistic_conductance_per_fOhm_m2": 0.811, "percent_of_channels_reflected": 67.6, "program's_estimate_of_the_k_sum's_error_in_the_conductance_percent": 0.6}, "LAK": {"specific_resistance_fOhm_m2": 2.84, "conductance_per_fOhm_m2": 0.2442, "perfect_crystal's_ballistic_conductance_per_fOhm_m2": 0.794, "percent_of_channels_reflected": 69.2, "program's_estimate_of_the_k_sum's_error_in_the_conductance_percent": 0.7}}, "clean_boundary's_specific_resistance_fOhm_m2": {"r²SCAN": 1.99, "PBEsol": 1.87, "LAK": 2.06}, "added_resistance_fOhm_m2": {"r²SCAN": 0.74, "PBEsol": 0.7, "LAK": 0.77}, "added_as_percent_of_the_clean": {"r²SCAN": 37, "PBEsol": 38, "LAK": 37}, "agreement": "All 3 methods with a value have it raise the resistance, by 37% to 38%.", "in_r²SCAN": {"guest's_neighbours_within_1.25_times_its_shortest_bonds_A": {"Co": [2.33, 2.36, 2.37, 2.53], "Si": [2.58, 2.64, 2.66, 2.74, 2.75, 2.77]}, "widening_over_the_clean_boundary_A": 0.02, "grains'_slide_from_the_start_A": 0.02, "largest_change_in_a_distance_under_3.5_A_from_the_start_A": 0.01, "guest's_Bader_charge_e": "left out, as the program doubted its basins"}, "notes_on_the_results": {"doubts": ["In r²SCAN and PBEsol and LAK this cell or the clean one lacks the second, refined self-consistent run, so their difference is less sure."]}}, {"guests_per_nm2": 2.13, "guests'_spacing_along_their_rows_and_between_those_A": [6.5, 7.2], "doubts": ["Some of these results are doubtful; see the notes after them."], "results": {"r²SCAN": {"specific_resistance_fOhm_m2": 4.11, "conductance_per_fOhm_m2": 0.1866, "perfect_crystal's_ballistic_conductance_per_fOhm_m2": 0.802, "percent_of_channels_reflected": 76.7, "program's_estimate_of_the_k_sum's_error_in_the_conductance_percent": 0.8}, "PBEsol": {"specific_resistance_fOhm_m2": 3.87, "conductance_per_fOhm_m2": 0.1958, "perfect_crystal's_ballistic_conductance_per_fOhm_m2": 0.81, "percent_of_channels_reflected": 75.8, "program's_estimate_of_the_k_sum's_error_in_the_conductance_percent": 0.8}, "LAK": {"specific_resistance_fOhm_m2": 4.29, "conductance_per_fOhm_m2": 0.1802, "perfect_crystal's_ballistic_conductance_per_fOhm_m2": 0.796, "percent_of_channels_reflected": 77.4, "program's_estimate_of_the_k_sum's_error_in_the_conductance_percent": 0.8}}, "clean_boundary's_specific_resistance_fOhm_m2": {"r²SCAN": 1.99, "PBEsol": 1.87, "LAK": 2.06}, "added_resistance_fOhm_m2": {"r²SCAN": 2.13, "PBEsol": 2.0, "LAK": 2.23}, "added_as_percent_of_the_clean": {"r²SCAN": 107, "PBEsol": 107, "LAK": 108}, "agreement": "All 3 methods with a value have it raise the resistance, by 107% to 108%.", "in_r²SCAN": {"guest's_neighbours_within_1.25_times_its_shortest_bonds_A": {"Co": [2.33, 2.35, 2.37, 2.54], "Si": [2.59, 2.64, 2.64, 2.74, 2.75, 2.79]}, "widening_over_the_clean_boundary_A": 0.04, "grains'_slide_from_the_start_A": 0.06, "largest_change_in_a_distance_under_3.5_A_from_the_start_A": 0.09, "guest's_Bader_charge_e": "left out, as the program doubted its basins"}, "notes_on_the_results": {"doubts": ["In r²SCAN and PBEsol and LAK this cell or the clean one lacks the second, refined self-consistent run, so their difference is less sure."]}}], "the_boundary": {"about": "In r²SCAN, for the clean boundary in the periodic bicrystal. A bond joins unlike atoms within 2.88 Å. An atom is disturbed if its neighbours lie, as a root mean square, over a tenth of the shortest bond from their places in either grain.", "lattice_constants_A": [5.316, 5.316, 5.316], "energy_J_m2": 1.024, "excess_volume_A3_per_A2": 0.06, "repeat's_area_A2": 46.9, "the_boundary's_plane_is": "no mirror or glide plane", "disturbed_atoms_per_nm2": 44.8, "net_bonds_missing_per_nm2": -2.1, "shortest_distances_A": {"bicrystal": {"Co–Co": 2.54, "Co–Si": 2.19, "Si–Si": 2.24}, "bulk": {"Co–Co": 3.76, "Co–Si": 2.3, "Si–Si": 2.66}}}, "structure_at_2.13_guests_per_nm2": {"guest's_place_among_the_atoms_between_counted_from_0": 43, "repeat_in_the_plane_A": [[7.5173, 0.0, 0.0], [1.8793, 6.233, 0.0]], "lower_crystal": {"fills_the_heights_below_A": 2.796, "vectors_A": [[-3.7587, 0.0, 0.0], [1.8793, -6.233, 0.0], [1.8793, -2.8332, 1.6027]], "atoms_A": [["Co", 1.877, 0.642, 0.392], ["Si", 1.877, 1.775, 2.395], ["Si", 1.877, 4.042, 6.402]]}, "atoms_between_A": [["Si", 3.757, 3.473, 3.2], ["Si", 7.515, 3.473, 3.2], ["Co", 7.513, 1.203, 3.593], ["Co", 3.759, 1.203, 3.593], ["Si", 5.638, 5.169, 4.006], ["Si", 1.876, 5.17, 4.003], ["Si", 5.637, 0.639, 4.792], ["Si", 1.877, 0.627, 4.769], ["Co", 3.756, 4.603, 5.217], ["Co", 7.516, 4.606, 5.219], ["Si", 7.509, 2.337, 5.589], ["Si", 3.764, 2.334, 5.593], ["Si", 1.878, 4.046, 6.422], ["Si", 5.636, 4.05, 6.428], ["Co", 1.875, 1.744, 6.761], ["Co", 5.638, 1.759, 6.804], ["Si", 3.749, 5.724, 7.218], ["Si", 7.522, 5.725, 7.22], ["Si", 3.75, 1.189, 7.975], ["Si", 7.521, 1.193, 7.979], ["Co", 5.636, 5.183, 8.487], ["Co", 1.876, 5.177, 8.495], ["Si", 1.881, 2.864, 8.69], ["Si", 5.638, 2.903, 8.753], ["Si", 3.831, 4.607, 9.671], ["Si", 7.447, 4.629, 9.673], ["Co", 7.551, 2.349, 10.023], ["Co", 3.731, 2.299, 10.022], ["Si", 7.499, 0.072, 10.48], ["Si", 5.647, 6.172, 10.573], ["Co", 1.882, 4.028, 10.77], ["Si", 5.643, 1.722, 10.964], ["Si", 1.882, 1.569, 10.998], ["Co", 7.588, 5.662, 11.995], ["Co", 3.706, 5.586, 12.044], ["Si", 3.662, 3.214, 12.083], ["Si", 7.635, 3.285, 12.145], ["Si", 5.67, 1.534, 13.197], ["Si", 1.873, 1.428, 13.264], ["Si", 5.706, 6.052, 13.445], ["Si", 9.347, 6.116, 13.568], ["Co", 3.772, 2.131, 14.138], ["Co", 7.53, 2.207, 14.157], ["W", 3.767, 4.489, 14.331], ["Si", 7.524, 4.468, 14.455], ["Si", 5.646, 2.784, 15.383], ["Si", 1.893, 2.784, 15.387], ["Co", 5.641, 5.067, 15.588], ["Co", 1.881, 5.073, 15.613], ["Si", 7.51, 1.097, 16.178], ["Si", 3.779, 1.07, 16.178], ["Si", 3.764, 5.636, 16.87], ["Si", 7.521, 5.637, 16.897], ["Co", 1.89, 1.669, 17.354], ["Co", 5.642, 1.683, 17.363], ["Si", 5.662, 3.968, 17.698], ["Si", 1.868, 3.962, 17.703], ["Si", 7.529, 2.253, 18.551], ["Si", 3.761, 2.256, 18.546], ["Co", 3.767, 4.525, 18.883], ["Co", 7.522, 4.524, 18.919], ["Si", 5.647, 0.547, 19.352], ["Si", 1.882, 0.549, 19.35], ["Si", 5.639, 5.09, 20.125], ["Si", 1.891, 5.089, 20.124], ["Co", 7.525, 1.119, 20.545], ["Co", 3.763, 1.122, 20.538], ["Si", 3.766, 3.398, 20.924], ["Si", 7.522, 3.393, 20.934]], "upper_crystal": {"fills_the_heights_above_A": 21.334, "vectors_A": [[3.7587, 0.0, 0.0], [-1.8793, 6.233, 0.0], [-1.8793, 2.8332, 1.6027]], "atoms_A": [["Co", 7.523, 5.662, 12.52], ["Si", 7.523, 4.528, 14.523], ["Si", 7.523, 2.262, 18.53]]}}, "run_times": ["r²SCAN relaxation between two leads, in our DFT code (121 atoms): 16 s on one H200.", "r²SCAN relaxation of a bicrystal and its third vector, in our DFT code, 2 runs (90 to 180 atoms): 37 to 294 s each on 32 vCPUs (AMD EPYC, Intel Xeon).", "r²SCAN relaxation of a bicrystal and its third vector, in our DFT code, 2 runs (90 to 180 atoms): 11 to 14 s each on one H200.", "r²SCAN relaxation between two leads, in our DFT code, 2 runs (121 to 242 atoms): 340 to 995 s each on 32 vCPUs (Intel Xeon).", "r²SCAN transmission in our DFT code (362 atoms): 347 s on one H100.", "PBEsol transmission in our DFT code (362 atoms): 296 s on one H100.", "LAK transmission in our DFT code (362 atoms): 392 s on one H100.", "r²SCAN transmission in our DFT code, 2 runs (181 atoms): 1,387 to 4,067 s each on 32 vCPUs (AMD EPYC, Intel Xeon).", "PBEsol transmission in our DFT code, 2 runs (181 atoms): 943 to 5,811 s each on 32 vCPUs (AMD EPYC, Intel Xeon).", "LAK transmission in our DFT code, 2 runs (181 atoms): 3,700 to 3,809 s each on 32 vCPUs (AMD EPYC, Intel Xeon)."]}